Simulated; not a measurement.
{"formula": "Mo2Rh9Ir", "space_group": "P-1", "property": "plasma frequency and Fermi velocity", "method": {"name": "r²SCAN", "program": "The DFT code and BoltzTraP2 26.3.1", "known_error": "In our tests on 28 metals, its plasma frequencies missed the measured ones by 13% in the median and were mostly too high, most of all in the magnets Fe and FeSn, at 1.7 and 2.6 times the measured."}, "notes": ["The sums over the Fermi surface are at 300 K, without spin–orbit coupling. The plasma frequency is Drude's, unscreened. All electrons are taken to have one mean free path λ, which isn't calculated. Correlations that make electrons heavier are left out."], "caution": "Some of these results are doubtful; see the notes after them.", "values": {"plasma_frequency_eV": 4.37, "rms_fermi_velocity_1e5_m_per_s": 3.3, "resistivity_times_mean_free_path_1e-16_ohm_m2": 9.38, "lowest_plasma_frequency_eV": 3.88, "highest_plasma_frequency_eV": 4.98, "resistivity_times_mean_free_path_along_best_axis_1e-16_ohm_m2": 7.37, "resistivity_times_mean_free_path_along_worst_axis_1e-16_ohm_m2": 12.0}, "structure": {"cell": {"a": 4.684, "b": 6.054, "c": 6.058, "alpha": 84.29, "beta": 82.81, "gamma": 82.73}, "sites": [["Mo", "2i", 0.2498, 0.5929, 0.9085], ["Rh", "1a", 0, 0, 0], ["Rh", "2i", 0.0011, 0.3327, 0.6734], ["Rh", "2i", 0.2494, 0.9152, 0.5834], ["Rh", "2i", 0.2512, 0.2587, 0.2413], ["Rh", "2i", 0.4963, 0.825, 0.1687], ["Ir", "1h", 0.5, 0.5, 0.5]], "relaxed_in": "r²SCAN", "starting_structure": "a calculated one from the Alexandria database"}, "ground_state": {"method": "r²SCAN", "program": "dft", "energy_above_hull_meV_per_atom": 86, "magnetic_order": "none"}, "notes_on_the_results": {"notes": ["The plasma frequency is 4.98 eV at 3° from a, 4.17 at 11° from b and 3.88 at 10° from the normal to the ab plane, with a root mean square of 4.37. On their own k-mesh, these sums have 0.94 states per eV and atom at the Fermi level.", "The resistivity times λ is 7.37 × 10⁻¹⁶ Ω m² along a, 9.94 at 22° from [011] and 12.0 at 20° from [01−1], with a harmonic mean of 9.38.", "These figures aren't quite converged: between the two densest k-meshes that were used, the lowest, the middle and the highest plasma frequency differ by 0.10, 0.12 and 0.26 eV, and their root mean square by 4%.", "A check of the slopes at some points suggests that the interpolation makes the plasma frequency about 4% too low."]}, "run_times": {"this_property": ["r²SCAN single point with band energies, 30 runs (12 atoms, 300 k-points): from 17 s (bands at 242 k-points) to 71 s (bands at 887 k-points) on 16 vCPUs (Intel Xeon), summing to 23 min.", "BoltzTraP2, band interpolation and Boltzmann transport, 3 runs (12 atoms): from 4 s (10 bands, 242 irreducible k-points) to 19 s (11 bands, 1,762 irreducible k-points) on 4 vCPUs (AMD EPYC), summing to 30 s.", "BoltzTraP2, band interpolation and Boltzmann transport, 2 runs (12 atoms, 11 bands): 55 s (4,864 irreducible k-points) and 9.6 min (14,200 irreducible k-points) on 32 vCPUs (AMD EPYC).", "Together these used 12 vCPU-hours."]}}